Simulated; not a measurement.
{"formula": "CuMo3S4", "space_group": "P-1", "property": "band gap", "method": {"name": "HSE06, without phonons or spin–orbit coupling", "program": "dft", "known_error": "In our tests HSE06 closed several narrow gaps, of up to 0.3 eV, and an optical one of 0.75 eV. A zero can also be false where the real crystal has a lower symmetry."}, "notes": ["The calculation keeps the crystal's symmetry, so it could miss a gap that needs orbitals or charges to order, or atoms to pair."], "values": {"band_gap_eV": 0.0}, "structure": {"cell": {"a": 6.455, "b": 6.578, "c": 6.556, "alpha": 97.43, "beta": 96.84, "gamma": 92.54}, "sites": [["Cu", "2i", 0.1586, 0.4062, 0.4399], ["Mo", "2i", 0.2253, 0.0444, 0.9069], ["Mo", "2i", 0.4071, 0.7232, 0.035], ["Mo", "2i", 0.4569, 0.0995, 0.2794], ["S", "2i", 0.1395, 0.885, 0.2141], ["S", "2i", 0.2034, 0.698, 0.6906], ["S", "2i", 0.2716, 0.3779, 0.1192], ["S", "2i", 0.3703, 0.2155, 0.6397]], "relaxed_in": "r²SCAN", "starting_structure": "a calculated one from the Materials Cloud three-dimensional crystals database, as copied in the data set Massive Atomic Diversity"}, "ground_state": {"method": "r²SCAN", "program": "dft", "energy_above_hull_meV_per_atom": 24, "band_gap_eV": 0.0, "magnetic_order": "none"}, "run_times": {"this_property": ["HSE06 single point with band energies (16 atoms, 60 k-points, bands at 8 k-points): 6.1 min on 16 vCPUs (AMD EPYC).", "HSE06 single point (16 atoms, 60 k-points): 2.8 min on 16 vCPUs (AMD EPYC).", "Together these used 2.4 vCPU-hours."]}}